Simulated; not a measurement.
{"formula": "Ru4H3BC12O12", "space_group": "Cm", "property": "relaxed structure and formation energy", "method": {"name": "r²SCAN+rVV10", "program": "dft", "known_error": "On molecular and organic crystals with hydrogen in our tests, none with a Hubbard U, it put 14 formation energies 0.1 eV per atom below their measured enthalpies, and made volumes 5% too small, on average. Its competing phases and elements may have used any of our builds. Put on one zero, their energies agreed within 0.13 meV per atom in nine of ten, but about one magnetic run in fifty ended in another state."}, "notes": ["The hull is built from a list of measured and predicted phases of these elements, in the same method. Most of those were relaxed by a learned potential and then loosely by DFT, which in a few left the potential's cell as it was.", "In our tests the cohesive energies of 22 transition metals missed by 0.4 eV per atom on average, and a compound carries its elements' errors in proportion.", "The cohesive energy is relative to free atoms, and not to free molecules.", "A label such as Ru1 counts that element's sites, in the structure's order.", "Our list of phases has no other structure of this formula, so none was compared.", "In a crystal of molecules, the gap in r²SCAN+rVV10 was typically 35 to 45% narrower than by G₀W₀ in our tests."], "structure": {"cell": {"a": 10.231, "b": 15.39, "c": 6.317, "beta": 112.22}, "sites": [["Ru", "2a", 0, 0, 0], ["Ru", "2a", 0.4412, 0, 0.2861], ["Ru", "4b", 0.2176, 0.0949, 0.3391], ["H", "2a", 0.1226, 0, 0.8659], ["H", "2a", 0.2107, 0, 0.5108], ["H", "2a", 0.3248, 0, 0.9979], ["B", "2a", 0.2211, 0, 0.0829], ["C", "2a", 0.5404, 0, 0.6062], ["C", "2a", 0.8981, 0, 0.1952], ["C", "4b", 0.0509, 0.4062, 0.2439], ["C", "4b", 0.0661, 0.1515, 0.3908], ["C", "4b", 0.2288, 0.178, 0.127], ["C", "4b", 0.3626, 0.145, 0.6], ["C", "4b", 0.388, 0.4085, 0.8159], ["O", "2a", 0.6011, 0, 0.8005], ["O", "2a", 0.8378, 0, 0.3154], ["O", "4b", 0.1174, 0.3493, 0.2254], ["O", "4b", 0.2368, 0.2236, -0.0105], ["O", "4b", 0.3157, 0.3554, 0.7069], ["O", "4b", 0.4471, 0.1781, 0.7528], ["O", "4b", 0.4788, 0.309, 0.4174]], "relaxed_in": "r²SCAN+rVV10", "before_relaxation": {"source": "a measured one from the Crystallography Open Database", "space_group": "Cm", "cell": {"a": 10.432, "b": 15.709, "c": 6.472, "beta": 112.86}, "sites": [["Ru", "2a", 0, 0, 0], ["Ru", "2a", 0.4314, 0, 0.2809], ["Ru", "4b", 0.2138, 0.0924, 0.3332], ["H", "2a", 0.1104, 0, 0.8659], ["H", "2a", 0.2274, 0, 0.484], ["H", "2a", 0.3124, 0, 0.994], ["B", "2a", 0.216, 0, 0.08], ["C", "2a", 0.5332, 0, 0.596], ["C", "2a", 0.8955, 0, 0.185], ["C", "4b", 0.0385, 0.407, 0.238], ["C", "4b", 0.0657, 0.1477, 0.3882], ["C", "4b", 0.2221, 0.1777, 0.1294], ["C", "4b", 0.357, 0.1431, 0.5925], ["C", "4b", 0.3893, 0.4091, 0.817], ["O", "2a", 0.5937, 0, 0.7867], ["O", "2a", 0.8347, 0, 0.2972], ["O", "4b", 0.1045, 0.3515, 0.221], ["O", "4b", 0.2295, 0.2241, 0.0002], ["O", "4b", 0.3227, 0.3559, 0.7104], ["O", "4b", 0.4383, 0.1754, 0.7406], ["O", "4b", 0.482, 0.3155, 0.421]]}}, "values": {"formation_energy_eV_per_atom": -0.615, "energy_above_hull_meV_per_atom": 326, "cohesive_energy_eV_per_atom": 5.83, "band_gap_eV": 2.86, "gap_is_direct": false, "least_direct_gap_eV": 2.88, "density_g_per_cm3": 2.72, "volume_Å3_per_atom": 14.39, "magnetic_order": "none", "dimensions_of_bonding": 0, "is_polar": true, "nearest_neighbours_Å": {"C–O": 1.14, "H–B": 1.36, "Ru–H": 1.76}, "neighbours": {"Ru1 and Ru2": "1 H at 1.76 Å, 3 C at 1.89 to 1.91 Å, 1 B at 2.12 to 2.13 Å and 2 Ru at 2.84 Å", "Ru3": "1 H at 1.84 Å, 3 C (1 at 1.89 and 2 at 1.91 Å), 1 B at 2.19 Å and 3 Ru (2 at 2.84 and 1 at 2.92 Å)", "H1 and H3": "1 B at 1.36 Å and 1 Ru at 1.76 Å", "H2": "2 Ru at 1.84 Å (105° apart)", "B": "2 H at 1.36 Å (90° apart) and 4 Ru (1 at 2.12, 1 at 2.13 and 2 at 2.19 Å)", "C1, C2, C3, C4, C5, C6 and C7": "1 O at 1.14 to 1.15 Å and 1 Ru at 1.89 to 1.91 Å (O–C–Ru 175 to 180°)", "O1, O2, O3, O4, O5, O6 and O7": "1 C at 1.14 to 1.15 Å"}, "lowest_mixture_of_other_formulas": [{"formula": "CO2", "space_group": "Pa-3", "share_of_atoms": 0.422, "formation_energy_eV_per_atom": -1.384, "structure_is_from": "the Materials Project"}, {"formula": "C", "share_of_atoms": 0.234}, {"formula": "H3BO3", "space_group": "P3_2", "share_of_atoms": 0.219, "formation_energy_eV_per_atom": -1.633, "structure_is_from": "the Materials Project"}, {"formula": "Ru", "share_of_atoms": 0.125}], "energy_above_that_mixture_meV_per_atom": 326}, "measured": ["Measured at an unlisted temperature: a = 10.432 Å, b = 15.709 Å, c = 6.472 Å and β = 112.86° (Hong et al., Inorganic Chemistry 29, 2874, 1990; COD 4344256). The relaxed volume is 5.8% smaller. In the measured cell, the relaxed fractional coordinates put every atom but H within 0.13 Å of its measured place, and every H within 0.32 Å. A measured place of H is often rough, above all where it was found with X-rays, which hardly see H and put it too near the atom that it is bonded to.", "Measured: volume 15.27 Å³/atom (diffraction)."], "notes_on_the_results": {"notes": ["DFT reaches this structure both by itself and after a learned potential has taken the relaxation's first steps. No distortion of lower symmetry was looked for, except any that an order of spins or orbitals brings, so the crystal may be unstable against one.", "Its volume ends 6% smaller than in the measured structure from which it began. The calculation leaves out thermal and zero-point expansion.", "The strongest bonds, judged by their lengths, form separate Ru₄H₃BC₁₂O₁₂ groups, and the shortest contact between those is H–H at 2.72 Å. Between atoms other than H it is O–O at 2.86 Å.", "The formation energy is relative to hcp Ru, H₂ molecules, α-rhombohedral B, graphite and O₂ molecules.", "No moments survive from a start with parallel spins.", "The band gap is indirect, from the zone-boundary point k = (0, 1, 0) to a point near k = (0.25, 0, −0.33). The least direct gap lies at a point near k = (0.43, 0, −0.44). Here k is in the reciprocal axes of the conventional cell."]}, "run_times": {"relaxation_and_ground_state": ["The learned potential PET-MAD, first guess at the structure, which DFT may not use (32 atoms): 22 s on 4 vCPUs (AMD EPYC).", "r²SCAN+rVV10 single point, 2 runs (32 atoms, 24 k-points, spin-polarised): 13 to 24 s each on 16 vCPUs.", "r²SCAN+rVV10 relaxation, 4 runs (32 atoms): from 13 s (24 k-points, 9 steps) to 24 s (12 k-points, 6 steps) on 16 vCPUs, summing to 67 s.", "r²SCAN+rVV10 single point with band energies, 2 runs (32 atoms, 24 k-points): 13 s (bands at 45 k-points) and 15 s (bands at 49 k-points) on 16 vCPUs (AMD EPYC).", "Together these used 37 vCPU-minutes."]}}